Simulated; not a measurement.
{"material": "amorphous SiO₂/largely crystalline HfO₂ with an oxide layer of 75% Ce and 25% V", "family": "dipole layers between amorphous silica and largely crystalline hafnia", "design": {"dopant": "V", "codopant": "Ce", "share": 75}, "added_cations_1e14_per_cm2": {"Ce": 5.44, "V": 1.81}, "method": "Learned potentials made this structure. NEP89 quenched the two films, and PET-MAD relaxed them, and then, with every mass set to 25 u, melted the middle of the stack at 5000 K, held it at 3200 K for 4.5 ps, cooled it to 1400 K in 9 ps and then to 100 K, and relaxed it. r²SCAN at 500 eV (PAW, Γ point, dipole correction) then relaxed it for up to 12 steps, towards 0.12 eV/Å. Atoms tagged 0 stayed where the potentials put them, and those tagged 2 moved as one body. The undoped stacks' and crystalline oxides' values were calculated beforehand in the DFT code, with the same PAW files. A threshold shift is the vacuum step of a blank, which is the same stack with a layer of HfO₂, less this stack's.", "check_against_measurements": "This method missed its check: for six elements, differences between mean shifts were 0.32 V off, where 0.25 was allowed and predicting no change gives 0.44. That supports a large change's direction, and not its size. The other quantities are unchecked. No measured shift was compared for Ce. No measured shift was compared for V.", "limits": "There is no silicon channel, gate metal or fixed charge, and the layer was put at the interface by hand. The potentials have no explicit long-range electrostatics. PET-MAD's energies favour large dipoles more than r²SCAN's do, so it probably exaggerates differences between layers. The slab's free faces can set its gap. The melt's height is fixed by an assumed volume for each oxide, which the added thickness mostly repeats.", "note": "This is one small glass. Its step scatters from glass to glass by 0.6 to 1.2 V, depending on the layer, so only the mean of many is a prediction. A state's shares are as the DFT code divides it among the atoms, and another division would give other shares.", "zero_of_the_shifts": "The blank only adds HfO₂ to HfO₂, which should shift nothing, yet its vacuum step lies 0.26 ± 0.05 V from that of the stack with no layer, for an unknown cause. So the zero of these shifts is unsure by about that much, and those from the blank were mostly more negative than the measured ones.", "threshold_shift_of_all_cells_V": {"mean": -0.461, "standard_error": 0.061, "cells": 122, "mean_from_the_stack_with_no_layer": -0.198}, "r2SCAN": {"vacuum_step_hafnia_less_silica_eV": -1.158, "slab_gap_eV": 0.656, "highest_filled_state_shares": {"Si": 0.0, "O": 0.94, "Hf": 0.06, "Ce": 0.0, "V": 0.0}, "lowest_empty_state_shares": {"Si": 0.0, "O": 0.04, "Hf": 0.0, "Ce": 0.96, "V": 0.0}, "threshold_shift_V": -0.003, "largest_force_left_eV_per_angstrom": 0.082, "dopants": {"Ce": {"effective_coordination_number": 5.06, "oxygen_bond_angstrom": 2.254, "share_of_its_oxygens_on_Si": 0.46, "share_of_its_oxygens_on_Hf": 0.5}, "V": {"effective_coordination_number": 3.74, "oxygen_bond_angstrom": 1.707, "share_of_its_oxygens_on_Si": 0.0, "share_of_its_oxygens_on_Hf": 0.5}}, "Si_O_Si_bridges": 38, "oxygens_on_one_Si": 20, "O_O_bonds": 0}, "structure_from_the_learned_potentials": {"cell_angstrom": [10.5, 10.5, 30.0], "elements": "Si Si O O Si O Si O Si Si O O O O O O Si O O Si O O Si O O O O O Si O O O O Si O O Si Si O O Si O Si Si O O Si Si O O O O O O Si O O O O O O O Si O O Si O Si Si O O Si O O O O O O Hf O Hf O O O Hf O O O O O O O Hf O O Hf O O O Hf O Hf Hf Hf Hf O Hf O Hf Hf O Hf O O O O O Hf O O Hf Hf O O Hf Hf O O O O O O O O O Hf Hf O O O Hf O Hf Hf O O Ce O O V V O O O Ce O Ce O O O Ce Ce O O O O O O Ce", "tags": "0101000011100001110111100100111111100110000111000101011000111001111011102221111221112111112212221111212212212112212121122121211112111222112111121111111111111111111111111", "positions_angstrom": [[4.026, 0.804, 6.116], [9.389, 0.077, 13.448], [7.85, 9.579, 5.269], [9.142, 10.067, 11.921], [6.425, 9.243, 6.027], [7.815, 1.216, 8.483], [9.622, 6.257, 5.945], [5.628, 2.714, 8.763], [5.423, 8.132, 11.044], [1.746, 3.157, 9.993], [0.206, 1.048, 13.412], [0.784, 2.546, 5.424], [5.471, 4.987, 5.476], [0.204, 5.222, 5.244], [9.85, 6.064, 7.563], [6.026, 7.606, 9.648], [6.988, 2.187, 9.583], [2.02, 10.028, 9.6], [6.724, 6.075, 7.537], [6.626, 6.163, 9.146], [0.36, 4.119, 9.679], [3.25, 3.843, 10.056], [0.505, 2.522, 12.695], [9.876, 7.841, 5.598], [8.093, 5.905, 5.435], [3.96, 8.697, 10.841], [2.8, 4.302, 5.364], [1.184, 4.244, 7.437], [7.126, 6.724, 12.72], [10.252, 7.735, 16.668], [1.279, 6.422, 9.282], [2.114, 2.11, 8.874], [8.341, 5.874, 15.736], [4.594, 3.962, 9.084], [8.071, 5.918, 9.767], [3.598, 0.368, 7.649], [8.024, 10.09, 8.393], [1.304, 6.63, 10.94], [6.452, 9.318, 11.659], [4.524, 2.376, 5.959], [1.084, 0.961, 5.728], [5.212, 10.276, 5.643], [9.383, 9.387, 5.839], [8.069, 9.07, 11.279], [1.16, 2.299, 11.206], [8.22, 7.56, 11.823], [1.238, 4.073, 5.825], [2.177, 0.593, 8.438], [4.113, 4.438, 7.616], [4.296, 9.205, 13.918], [6.049, 7.687, 5.628], [5.515, 5.115, 9.726], [2.629, 0.649, 5.247], [8.286, 9.273, 9.726], [7.267, 4.737, 16.051], [6.734, 9.429, 7.629], [9.28, 9.691, 7.444], [1.032, 0.646, 7.315], [8.015, 3.316, 10.102], [10.462, 6.023, 11.547], [1.434, 8.206, 11.287], [10.432, 10.447, 5.146], [4.257, 4.004, 6.059], [0.327, 0.633, 17.656], [5.58, 6.91, 12.142], [2.498, 9.378, 11.002], [0.688, 5.11, 17.862], [0.467, 5.274, 8.457], [3.258, 8.341, 14.824], [8.003, 0.886, 13.785], [2.195, 4.848, 15.52], [6.55, 6.152, 5.942], [5.44, 9.818, 24.042], [7.906, 8.399, 22.699], [2.89, 9.942, 24.155], [7.894, 1.371, 17.451], [7.4, 2.949, 20.358], [1.447, 9.937, 20.524], [2.329, 0.087, 17.118], [10.413, 9.97, 24.198], [9.742, 1.395, 23.845], [1.186, 3.011, 20.501], [0.237, 8.213, 22.216], [9.277, 0.458, 19.936], [9.508, 4.733, 23.712], [1.903, 1.743, 15.884], [9.417, 9.266, 14.385], [6.968, 6.642, 20.624], [0.22, 1.207, 22.14], [0.205, 4.864, 22.06], [3.001, 6.599, 24.083], [7.93, 4.547, 22.528], [0.574, 1.18, 19.804], [0.505, 3.058, 23.992], [8.374, 6.425, 24.173], [6.661, 10.003, 22.472], [6.754, 10.091, 20.422], [9.104, 5.506, 19.718], [5.198, 5.157, 21.953], [9.003, 4.764, 11.118], [5.469, 1.343, 22.236], [5.883, 8.247, 19.959], [4.145, 8.281, 23.593], [1.834, 3.054, 22.466], [4.909, 6.429, 17.374], [2.657, 8.308, 22.179], [1.546, 10.005, 22.549], [6.208, 7.684, 18.105], [4.196, 1.095, 23.846], [7.562, 1.223, 19.476], [3.989, 3.027, 14.988], [9.567, 8.074, 23.75], [0.314, 6.485, 24.054], [5.434, 8.36, 22.017], [2.735, 4.846, 22.238], [7.605, 5.186, 12.6], [5.722, 1.785, 24.854], [0.326, 4.748, 19.744], [2.582, 1.11, 18.896], [8.592, 3.005, 24.554], [6.871, 6.373, 22.656], [7.323, 4.749, 19.567], [7.98, 0.915, 23.124], [5.389, 5.043, 18.984], [4.264, 4.982, 23.747], [3.823, 5.111, 20.198], [7.424, 4.175, 17.592], [4.162, 9.652, 19.936], [4.208, 7.147, 20.118], [3.421, 3.059, 23.916], [9.944, 2.846, 18.739], [3.14, 5.925, 18.169], [5.001, 3.888, 12.701], [5.493, 6.811, 24.03], [2.675, 1.19, 22.324], [1.628, 6.509, 22.485], [4.169, 1.267, 20.143], [7.242, 9.271, 16.113], [5.953, 4.338, 24.534], [5.717, 5.322, 15.975], [8.595, 7.896, 15.638], [7.061, 3.374, 15.138], [2.594, 8.364, 19.882], [6.782, 2.852, 23.614], [5.396, 1.228, 13.937], [2.6, 0.011, 12.142], [3.089, 0.926, 13.958], [2.55, 5.821, 11.601], [2.575, 7.061, 14.154], [9.605, 1.919, 17.297], [2.71, 3.302, 16.073], [2.106, 8.748, 18.02], [9.614, 3.307, 12.519], [4.243, 0.562, 16.385], [3.366, 5.016, 13.328], [3.792, 3.144, 20.545], [1.491, 6.663, 16.812], [7.118, 7.54, 14.116], [5.556, 1.508, 18.788], [1.733, 6.322, 20.344], [6.36, 9.811, 14.345], [5.599, 2.201, 16.624], [2.21, 9.548, 15.275], [3.943, 7.754, 16.185], [9.843, 2.707, 15.95], [1.844, 3.08, 13.443], [3.651, 3.282, 17.447], [6.502, 1.576, 11.023], [6.794, 2.731, 12.864]]}, "structure_after_r2SCAN": {"cell_angstrom": [10.5, 10.5, 30.0], "elements": "Si Si O O Si O Si O Si Si O O O O O O Si O O Si O O Si O O O O O Si O O O O Si O O Si Si O O Si O Si Si O O Si Si O O O O O O Si O O O O O O O Si O O Si O Si Si O O Si O O O O O O Hf O Hf O O O Hf O O O O O O O Hf O O Hf O O O Hf O Hf Hf Hf Hf O Hf O Hf Hf O Hf O O O O O Hf O O Hf Hf O O Hf Hf O O O O O O O O O Hf Hf O O O Hf O Hf Hf O O Ce O O V V O O O Ce O Ce O O O Ce Ce O O O O O O Ce", "tags": "0101000011100001110111100100111111100110000111000101011000111001111011102221111221112111112212221111212212212112212121122121211112111222112111121111111111111111111111111", "positions_angstrom": [[4.026, 0.804, 6.116], [9.281, 0.196, 13.504], [7.85, 9.579, 5.269], [9.04, 10.178, 11.98], [6.425, 9.243, 6.027], [7.815, 1.216, 8.483], [9.622, 6.257, 5.945], [5.628, 2.714, 8.763], [5.424, 8.159, 11.025], [1.765, 3.174, 10.025], [0.147, 1.096, 13.465], [0.784, 2.546, 5.424], [5.471, 4.987, 5.476], [0.204, 5.222, 5.244], [9.85, 6.064, 7.563], [5.993, 7.627, 9.624], [6.994, 2.206, 9.582], [2.058, 10.089, 9.669], [6.724, 6.075, 7.537], [6.618, 6.183, 9.14], [0.367, 4.129, 9.701], [3.27, 3.847, 10.052], [0.49, 2.566, 12.759], [9.876, 7.841, 5.598], [8.093, 5.905, 5.435], [3.957, 8.728, 10.893], [2.8, 4.302, 5.364], [1.184, 4.244, 7.437], [7.141, 6.738, 12.71], [10.139, 7.905, 16.681], [1.288, 6.418, 9.289], [2.066, 2.1, 8.916], [8.113, 5.932, 16.13], [4.603, 3.969, 9.076], [8.054, 5.96, 9.8], [3.598, 0.368, 7.649], [8.024, 10.09, 8.393], [1.275, 6.643, 10.94], [6.429, 9.37, 11.628], [4.524, 2.376, 5.959], [1.084, 0.961, 5.728], [5.212, 10.276, 5.643], [9.383, 9.387, 5.839], [8.055, 9.127, 11.292], [1.251, 2.384, 11.318], [8.217, 7.627, 11.85], [1.238, 4.073, 5.825], [2.177, 0.593, 8.438], [4.113, 4.438, 7.616], [4.291, 9.226, 14.315], [6.049, 7.687, 5.628], [5.522, 5.122, 9.726], [2.629, 0.649, 5.247], [8.304, 9.304, 9.743], [7.015, 4.809, 16.432], [6.734, 9.429, 7.629], [9.28, 9.691, 7.444], [1.032, 0.646, 7.315], [8.058, 3.327, 10.033], [10.408, 6.078, 11.531], [1.436, 8.214, 11.294], [10.432, 10.447, 5.146], [4.257, 4.004, 6.059], [0.084, 0.779, 17.881], [5.605, 6.971, 12.145], [2.495, 9.405, 11.07], [0.321, 5.246, 18.18], [0.467, 5.274, 8.457], [3.128, 8.351, 15.053], [7.931, 1.075, 13.829], [2.0, 4.929, 15.692], [6.55, 6.152, 5.942], [5.022, 9.984, 24.363], [7.488, 8.564, 23.02], [2.472, 10.107, 24.476], [7.598, 1.451, 17.702], [7.124, 3.009, 20.714], [1.084, 10.102, 20.834], [2.053, 0.179, 17.368], [9.995, 10.135, 24.519], [9.324, 1.561, 24.166], [0.828, 3.17, 20.793], [-0.184, 8.37, 22.533], [9.004, 0.547, 20.108], [9.091, 4.898, 24.033], [1.704, 1.774, 16.0], [9.146, 9.402, 14.456], [6.598, 6.786, 20.947], [-0.194, 1.379, 22.457], [-0.207, 5.021, 22.37], [2.584, 6.765, 24.404], [7.512, 4.712, 22.849], [0.285, 1.333, 20.057], [0.088, 3.224, 24.312], [7.957, 6.59, 24.494], [6.244, 10.169, 22.793], [6.409, 10.25, 20.731], [8.727, 5.638, 19.99], [4.806, 5.293, 22.277], [9.007, 4.754, 11.086], [5.052, 1.508, 22.557], [5.515, 8.391, 20.287], [3.727, 8.447, 23.914], [1.417, 3.22, 22.787], [4.613, 6.471, 17.736], [2.24, 8.474, 22.5], [1.128, 10.17, 22.87], [5.755, 7.887, 18.407], [3.779, 1.261, 24.167], [7.276, 1.323, 19.754], [3.846, 3.046, 15.155], [9.149, 8.24, 24.071], [-0.103, 6.65, 24.375], [5.022, 8.515, 22.337], [2.317, 5.012, 22.559], [7.594, 5.19, 12.58], [5.305, 1.951, 25.174], [-0.038, 4.911, 20.071], [2.29, 1.22, 19.144], [8.174, 3.17, 24.875], [6.453, 6.539, 22.976], [6.974, 4.839, 19.98], [7.563, 1.08, 23.445], [5.074, 5.163, 19.351], [3.846, 5.148, 24.068], [3.456, 5.241, 20.526], [7.102, 4.247, 17.98], [3.803, 9.814, 20.3], [3.831, 7.288, 20.425], [3.003, 3.225, 24.237], [9.61, 2.963, 18.993], [2.824, 5.931, 18.514], [4.936, 3.999, 12.906], [5.076, 6.977, 24.35], [2.257, 1.356, 22.645], [1.21, 6.674, 22.805], [3.877, 1.418, 20.421], [7.019, 9.227, 16.134], [5.535, 4.503, 24.854], [5.49, 5.433, 16.322], [8.434, 7.898, 15.74], [6.826, 3.452, 15.5], [2.234, 8.531, 20.207], [6.364, 3.018, 23.935], [5.266, 1.218, 14.055], [2.592, -0.047, 12.306], [3.028, 0.898, 14.167], [2.46, 5.78, 11.658], [2.605, 7.16, 14.11], [9.317, 2.026, 17.561], [2.505, 3.348, 16.172], [1.848, 8.866, 18.3], [9.617, 3.358, 12.529], [3.992, 0.664, 16.666], [3.168, 5.087, 13.481], [3.426, 3.274, 20.842], [1.25, 6.689, 17.122], [7.145, 7.469, 14.146], [5.265, 1.673, 19.062], [1.328, 6.496, 20.641], [6.382, 9.836, 14.28], [5.38, 2.262, 16.873], [2.098, 9.592, 15.464], [3.526, 7.613, 16.445], [9.598, 2.845, 16.238], [1.756, 3.138, 13.617], [3.363, 3.357, 17.594], [6.486, 1.707, 11.077], [6.65, 2.839, 12.97]]}, "run_times": ["melt and quench of 2 cells with the learned potential PET-MAD, 64 runs (169 atoms): 2,076 to 7,426 s each on 4 vCPUs (AMD EPYC, Intel Xeon).", "r²SCAN relaxation, 126 runs (169 atoms): 527 to 4,284 s each on 16 vCPUs (AMD EPYC, Intel Xeon).", "HSE06 single point, 4 runs (169 atoms): 1,064 to 1,341 s each on 16 vCPUs (AMD EPYC, Intel Xeon).", "r²SCAN relaxation, with no result as it passed its time limit: 21,604 s on 16 vCPUs (Intel Xeon)."]}